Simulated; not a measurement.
{"formula": "Mo2Rh6Pt", "space_group": "Fmmm", "property": "optical response and colour of a metal", "method": {"name": "r²SCAN", "program": "dft", "known_error": "In our tests on 21 metals, its reflectance near 633 nm missed the measured one by 4 percentage points in the median, but by 19 to 28 in copper, TiN and AuAl₂, and in an earlier test by 38 in VN."}, "notes": ["The spectrum is that of independent particles, without local fields or spin–orbit coupling. The free electrons' damping isn't calculated, but taken as 0.1 eV. The transitions between bands are smeared by 0.1 eV, and their lifetimes, which would smooth peaks and dips, are left out.", "A reflectance is a flat surface's at normal incidence, and the colour is that of its mirror reflection in daylight. They and ε are means over polarisations. The film is free-standing and has that mean ε, and the sunlight is AM1.5G. The sphere is far smaller than the wavelength, and a value for a range is a mean over photon energy.", "The lowest plasmon is taken as the first energy at which ε₁ rises through zero with an ε₂ under 2, or under 5 if that zero is sharp. The strongest peak of energy loss can lie far higher. Over 8 eV ε₁ often grazes zero, so the plasmon can be many eV wide, and another zero could have counted. Its energy hasn't been tested against measurement."], "values": {"unscreened_plasma_energy_of_free_electrons_eV": 4.84, "least_unscreened_plasma_energy_over_polarisations_eV": 3.91, "polarisation_of_plasmon_and_onset": "along a", "lowest_plasmon_eV": 9.62, "interband_onset_eV": null, "reflectance_percent": {"450 nm": 72, "550 nm": 73, "633 nm": 73, "650 nm": 73}, "permittivity_at_633_nm": {"ε1": -18, "ε2": 47}, "interband_ε2": {"0.5 eV": 174, "0.75 eV": 118, "1 eV": 90, "1.25 eV": 75, "1.5 eV": 58, "2 eV": 45, "3 eV": 24, "5 eV": 6.1}, "plasmonic_quality_−ε1/ε2_at_633_nm": 0.39, "colour_CIELAB": {"L*": 88, "a*": 0, "b*": 0, "C*": 0}, "sunlight_absorbed_by_an_opaque_piece_percent": 25, "daylight_through_a_10_nm_film_percent": 8, "width_of_hyperbolic_range_eV": 0.0, "absorption_of_a_small_sphere_in_water_um2_per_um3": {"400 to 700 nm": 6.6, "700 to 1350 nm": 2.0}, "mean_interband_ε2_from_800_to_2500_nm": 96}, "structure": {"cell": {"a": 3.871, "b": 11.408, "c": 11.612}, "sites": [["Mo", "8i", 0, 0, 0.3359], ["Rh", "8h", 0, 0.3326, 0], ["Rh", "16m", 0, 0.1618, 0.1699], ["Pt", "4a", 0, 0, 0]], "relaxed_in": "r²SCAN", "starting_structure": "a calculated one from the Alexandria database"}, "ground_state": {"method": "r²SCAN", "program": "dft", "energy_above_hull_meV_per_atom": 72, "magnetic_order": "none"}, "notes_on_the_results": {"notes": ["The free electrons' plasma energy is 4.84 eV (5.7 along a, 3.9 along b and 4.8 along c). The plasmon is given for light polarised along a, where the crystal conducts best. With the transitions between bands, the lowest plasmon lies at 9.62 eV, where that polarisation's ε₁ rises through zero and ε₂, with the free electrons' part, is 1.8.", "For light polarised along a, the ε₂ of the transitions between bands is already over 1 at 0.3 eV, the lowest energy that is looked at, so no onset is given. A clear window, in which it stays under 1 just above the plasmon, is looked for only where the plasmon lies under 5 eV.", "At 633 nm, depending on the polarisation, it reflects 74% along a, 71% along b and 75% along c, a contrast of 4 points.", "The absorption of a small sphere of it in water has no strong, clear peak between 0.5 and 5 eV, but rises to 52 μm² per μm³ by 5 eV. The sphere's plasmon needs ε₁ near −3.5 and a small ε₂.", "From 0.54 eV to 1.11 eV, ε₁ is negative for one polarisation and positive for another. But to count as hyperbolic it has to be larger in size than ε₂ in both, and no such range is 0.05 eV wide. Within that stretch it comes nearest at 0.66 eV, where ε is −96 + 155i along a, 7.5 + 123i along b and −54 + 140i along c."]}, "run_times": {"this_property": ["r²SCAN single point with independent-particle optics (9 atoms, 648 k-points, 161 bands, k·p interpolation between the k-points): 2.7 min on 4 vCPUs (Intel Xeon)."]}}